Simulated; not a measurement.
{"fragment": "Al(N(CH3)2)F2", "formula": "AlC2H6NF2", "face": "Al₃Ti(110)", "about": "Part of a network of reactions for the thermal atomic layer deposition of Al3Ti on itself. The slab was cut from the crystal at rev-vdW-DF2's lattice (a = 3.833, c = 8.610 Å), and is 8.1 Å thick, with its lowest 57% of atoms held and Al outermost. In rev-vdW-DF2 it had the lowest surface energy of 23 endings of 9 low-index faces that aren't polar, each in its smallest cell, at chemical potentials midway between those of the film's equilibria with its two neighbouring solids. In rev-vdW-DF2's tests of this slab with Cl, CO and an adatom, a finer k-mesh than the energies' moved an energy of adsorption by up to 0.03 eV (1.9%), a wider cell (where the site was the same) by 0.007 eV (0.5%), and more held layers by 0.07 eV (4.5%), where the percentages are of those energies' mean size.", "method": "Plane-wave PAW DFT. rev-vdW-DF2 made the structures and vibrations, from starts that learned potentials proposed, and r²SCAN+rVV10, optB88-vdW and RPBE are single points on those structures. optB88-vdW is close kin to rev-vdW-DF2, so their agreement shows little, and RPBE has no dispersion, so it binds large fragments too weakly. A star marks what is adsorbed. Each fragment is alone in its cell on a clean face, where a film that grows is crowded and rough. Energies are electronic, with no zero-point energy unless they say so. The slab is Al66Ti18, with its lowest 48 atoms held, in a cell of 1.40 nm² by 25 Å, with a dipole correction. Its k-mesh is 2×2 shifted for structures and 3×3 shifted for energies, which are extrapolated from a Gaussian smearing of 0.2 eV. Each energy had a search for lower electronic states. rev-vdW-DF2's also tested for a magnet, and the other methods have spin only where it found one. Free molecules and solids were relaxed in rev-vdW-DF2 too, in cells and meshes of their own, and each method has one cutoff for them and the slab. Atoms count as bonded within 1.22 times the sum of their covalent radii plus 0.1 Å, and hollows of different stacking aren't told apart. Wavenumbers are with the slab held still, so by the reduced mass the stretch of a bond to one of its atoms is too low, by up to about half where that atom is much the lighter.", "search": "The learned potential PET-MAD relaxed 112 starts, which were made by docking it at random sites. It then tried 96 changes to the lowest. Another learned potential relaxed 144 more starts. DFT relaxed 5 of the proposed structures.", "known_errors": ["Against 9 binding energies of H, O and small molecules on Ru, Rh and Ir, derived from measurements, the mean absolute error was 0.33 eV (29% of the mean size) in rev-vdW-DF2, 0.49 (43%) in r²SCAN+rVV10, 0.33 (29%) in optB88-vdW and 0.29 (25%) in RPBE. In rev-vdW-DF2, all of them were too strong. RPBE's error is mostly that of NH₃ and two alkanes, which it binds too weakly or not at all. In rev-vdW-DF2, 7 differences between them of over 0.2 eV (0.61 on average) were 25% off, and 100% had the right sign. So rev-vdW-DF2 missed our pass mark (0.2 eV and 25%, with differences under 50% off and 85% right in sign). Trends between faces are barely tested. No measured case had a halogen, a precursor or a large ligand, or was on Mo or a compound.", "In all 26 whole reactions that were checked against tabulated enthalpies (of metal halides, carbonyls and RuO₄), all four methods put the way from the gaseous precursor to the film too far uphill, by a mean 1.6 to 1.9 eV a molecule (47% to 57% of the mean size). Their spread doesn't show this error, and how it's shared among the steps is unknown.", "A random 75 early fragments were searched again, about three times as hard and from another seed. In rev-vdW-DF2 that found a state over 0.1 eV lower (3% of a mean formation energy) in 6 of them, by at most 0.8 eV. The larger ones among them had had about 50 to 65 starts on PET-MAD, where later ones have 112."], "adsorption_energy_eV": {"reaction": "Al(N(CH3)2)F2(g) → Al(N(CH3)2)F2*", "rev-vdW-DF2": -2.5, "r²SCAN+rVV10": -2.75, "optB88-vdW": -2.52, "RPBE": -1.52, "range": "1.23 eV, 53% of their mean size (0.25 eV without RPBE)", "signs": "agree"}, "formation_energy_eV": {"reaction": "Al(solid) + 2 CH4(g) + NH3(g) + 2 HF(g) → Al(N(CH3)2)F2* + 3.5 H2(g)", "rev-vdW-DF2": -3.49, "r²SCAN+rVV10": -3.54, "optB88-vdW": -3.85, "RPBE": -1.92, "range": "1.93 eV, 60% of their mean size (0.36 eV without RPBE)", "signs": "agree"}, "desorption": {"about": "Whole, by detailed balance with an ideal gas, assuming that every collision sticks with no barrier, on 15 sites a nm². It may react sooner. The adsorbate's atoms vibrate harmonically on a rigid slab, with imaginary modes and those under 50 cm⁻¹ raised to that, which understates the entropy of what is loosely bound.", "°C": [200, 300, 400], "rev-vdW-DF2_zero_point_change_on_adsorbing_eV": 0.02, "free_energy_of_adsorption_at_10_Pa_eV": {"rev-vdW-DF2": [-1.08, -0.79, -0.51], "r²SCAN+rVV10": [-1.33, -1.05, -0.77], "optB88-vdW": [-1.1, -0.82, -0.54], "RPBE": [-0.1, 0.18, 0.47]}, "log10_rate_constant_per_s": {"rev-vdW-DF2": [-7.6, -3.1, 0.0], "r²SCAN+rVV10": [-10.3, -5.4, -1.9], "optB88-vdW": [-7.9, -3.4, -0.2], "RPBE": [2.8, 5.5, 7.3], "range": [13.1, 10.9, 9.2], "range_without_RPBE": [2.7, 2.3, 1.9]}}, "in_rev-vdW-DF2": {"bonded": "Al to 4 Al and 1 Ti; N to 1 Al; F to 1 Al", "bonds_to_the_slab_Å": {"Al1–Ti(s)": [2.79], "Al1–Al(s)": [2.82, 2.83, 3.04, 3.05], "N6–Al(s)": [2.01], "F12–Al(s)": [1.89]}, "own_bonds_Å": {"Al1–N6": 1.97, "C2–N6": 1.48, "N6–C7": 1.48, "Al1–F11": 1.69, "Al1–F12": 1.86}, "bader_charge_e": -1.06, "bader_charges_e": {"Al1": 1.67, "C2": 0.29, "N6": -1.5, "C7": 0.29, "F11": -0.89, "F12": -0.97}, "work_function_eV": {"clean": 4.3, "with_it": 4.3}, "d_band_centre_of_the_bonded_atoms_when_clean_eV": 1.23, "largest_move_of_a_slab_atom_Å": 0.19, "wavenumbers_cm-1": "75 85 89 120 149 169 183 197 212 238 266 278 316 360 442 470 499 739 882 1021 1076 1091 1139 1205 1386 1414 1416 1436 1438 1453 2892 2898 2953 2960 2980 3000", "poses_and_their_eV_above_it_on_the_structures_mesh": [["Al to 4 Al and 1 Ti; N to 1 Al; F to 1 Al", 0.0], ["Al to 3 Al and 1 Ti; N to 1 Al; F to 1 Al", 0.13]], "structure_Å": "Al1 0.00 0.00 1.50; C2 -0.37 2.48 2.93; H3 -0.95 3.42 3.05; H4 0.59 2.74 2.47; H5 -0.17 2.05 3.93; N6 -1.12 1.52 2.09; C7 -2.38 1.16 2.77; H8 -3.00 2.05 2.93; H9 -2.95 0.43 2.17; H10 -2.17 0.71 3.76; F11 1.21 -0.16 2.66; F12 -1.11 -1.45 1.89; Ti(s) 0.15 0.01 -1.29; Al(s) -1.27 -2.13 0.13; Al(s) 1.51 2.13 -0.08; Al(s) 1.51 -2.12 -0.07; Al(s) -1.28 2.14 0.18"}, "run_times": ["a search for a fragment's poses with the learned potential PET-MAD (96 atoms): 630 s on 16 vCPUs (AMD EPYC).", "relaxations with a learned potential, and not DFT (96 atoms): 28 s on one shared H100.", "rev-vdW-DF2 relaxation of a slab, 6 runs (84 to 96 atoms): 22 to 136 s each on 16 vCPUs (AMD EPYC, Intel Xeon).", "rev-vdW-DF2 single point on a slab, with a search for lower electronic states, 3 runs (84 to 96 atoms): 16 to 523 s each on 16 vCPUs (AMD EPYC, Intel Xeon).", "r²SCAN+rVV10 single point on a slab, with a search for lower electronic states, 2 runs (84 to 96 atoms): 87 to 135 s each on 16 vCPUs (AMD EPYC).", "optB88-vdW single point on a slab, with a search for lower electronic states, 2 runs (84 to 96 atoms): 23 to 60 s each on 16 vCPUs (AMD EPYC, Intel Xeon).", "RPBE single point on a slab, with a search for lower electronic states, 2 runs (84 to 96 atoms): 21 to 64 s each on 16 vCPUs (AMD EPYC, Intel Xeon).", "rev-vdW-DF2 force constants of an adsorbate by finite differences in the DFT code, 2 runs (96 atoms): 491 to 1,119 s each on 16 vCPUs (AMD EPYC, Intel Xeon)."]}